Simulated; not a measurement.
{"formula": "Y2ScZrN4", "space_group": "P2/m", "property": "plasma frequency and Fermi velocity", "method": {"name": "r²SCAN", "program": "The DFT code and BoltzTraP2 26.3.1", "known_error": "In our tests on 28 metals, its plasma frequencies missed the measured ones by 13% in the median and were mostly too high, most of all in the magnets Fe and FeSn, at 1.7 and 2.6 times the measured."}, "notes": ["BoltzTraP2 interpolated the bands from 540 irreducible k-points. The sums over the Fermi surface are at 300 K, without spin–orbit coupling. The plasma frequency is Drude's, unscreened. All electrons are taken to have one mean free path λ, which isn't calculated. Correlations that make electrons heavier are left out."], "values": {"plasma_frequency_eV": 4.96, "rms_fermi_velocity_1e5_m_per_s": 9.12, "resistivity_times_mean_free_path_1e-16_ohm_m2": 18.3, "lowest_plasma_frequency_eV": 4.78, "highest_plasma_frequency_eV": 5.09, "resistivity_times_mean_free_path_along_best_axis_1e-16_ohm_m2": 17.7, "resistivity_times_mean_free_path_along_worst_axis_1e-16_ohm_m2": 19.5}, "structure": {"cell": {"a": 5.748, "b": 3.323, "c": 5.788, "beta": 109.29}, "sites": [["Y", "1a", 0, 0, 0], ["Y", "1e", 0.5, 0.5, 0], ["Sc", "1f", 0, 0.5, 0.5], ["Zr", "1g", 0.5, 0, 0.5], ["N", "2m", 0.2472, 0, 0.7325], ["N", "2n", 0.2579, 0.5, 0.2682]], "relaxed_in": "r²SCAN", "starting_structure": "a calculated one from the Alexandria database"}, "ground_state": {"method": "r²SCAN", "program": "dft", "energy_above_hull_meV_per_atom": 22, "magnetic_order": "none"}, "notes_on_the_results": {"notes": ["The plasma frequency is 5.09 eV along b, 5.00 at 5° from [101] and 4.78 at 6° from [10−1], with a root mean square of 4.96. On their own k-mesh, these sums have 0.15 states per eV and atom at the Fermi level.", "The resistivity times λ is 17.7 × 10⁻¹⁶ Ω m² along b, 17.9 at 2° from [101] and 19.5 at 3° from [10−1], with a harmonic mean of 18.3."]}, "run_times": {"this_property": ["r²SCAN single point with band energies, 3 runs (8 atoms, 420 k-points): from 7 s (bands at 200 k-points) to 8 s (bands at 320 k-points) on 16 vCPUs (AMD EPYC), summing to 23 s.", "BoltzTraP2, band interpolation and Boltzmann transport, 2 runs (8 atoms, 2 bands): 7 s (200 irreducible k-points) and 7 s (540 irreducible k-points) on 4 vCPUs (Intel Xeon).", "Together these used 7.1 vCPU-minutes."]}}